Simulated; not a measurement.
{"formula": "EuAu2AlSi", "space_group": "P4/nmm", "property": "Mössbauer parameters", "of": {"nucleus": "151Eu"}, "method": {"name": "r²SCAN", "program": "dft", "known_error": "In our tests its isomer shifts missed 26 measured ones by 1.3 mm/s on average, of a range of 14."}, "notes": ["The parameters are for atoms at rest. Velocities are for the γ ray of 21.54 keV. The coupling is eQVzz, for the ground level's tabulated quadrupole moment Q of +903 mb (Stone, IAEA, INDC(NDS)-0833, 2021).", "The isomer shift is against EuF₃, from the density at the nucleus by a straight line that is fitted to the measured shifts of 26 sites. It spreads the shifts of Eu(II) about half as widely again as they are measured. For Eu(III) it has held only in oxides and a fluoride. Beside Cl and Br, r²SCAN left that ion partly divalent, and its shift 4 mm/s too low. We haven't compared this nucleus's calculated couplings with measured ones.", "Spin–orbit coupling is left out, which can move the gradients at and beside Eu and Au. In our tests it moved some heavy elements' by next to nothing, and Bi's in Bi₂Se₃ by over half.", "The gradients are those of the magnetic state, whose order, uneven filling of the orbitals or slight distortion can give a site a gradient or an asymmetry that the structure's symmetry forbids.", "In a metal, Eu that is really trivalent or of intermediate valence can come out too nearly divalent, with a shift that is several mm/s too low.", "The remaining notes are on the crystal's structure and ground state.", "r²SCAN puts Eu's filled 4f levels too high, which narrows the gap of a compound of divalent Eu or closes it, and its volume can be 5% too small.", "r²SCAN can choose the wrong magnetic order in a metal."], "caution": "The crystal's structure or ground state is in some doubt; see the notes after the results.", "structure": {"origin_choice": 2, "cell": {"a": 4.344, "c": 10.501}, "sites": [["Eu", "2c", 0.25, 0.25, 0.2406], ["Au", "2a", 0.75, 0.25, 0], ["Au", "2c", 0.25, 0.25, 0.6346], ["Al", "2b", 0.75, 0.25, 0.5], ["Si", "2c", 0.25, 0.25, 0.8671]], "relaxed_in": "r²SCAN", "starting_structure": "a guess, made by putting other elements into another crystal's structure, and relaxing or resizing it with learned potentials"}, "values": {"sites": {"Eu": {"isomer_shift_mm_per_s": -9.1, "quadrupole_coupling_mm_per_s": 7.03, "Vzz_1e21_V_per_m2": 5.59, "asymmetry": 0.06, "Vzz_axis": "along c"}}}, "ground_state": {"method": "r²SCAN", "program": "dft", "energy_above_hull_meV_per_atom": 0, "magnetic_order": "antiferromagnetic"}, "notes_on_the_results": {"notes": ["No hyperfine field is given, since in our tests at Eu and Gd its contact part was 3 to 8 times the whole measured field.", "The remaining notes are on the crystal's structure and ground state.", "Spin–orbit coupling takes the ground state's density of states at the Fermi level from 0.50 to 0.67 per eV per atom. So large a change may come from a sharp peak, and is then unreliable."]}, "run_times": {"this_property": ["r²SCAN single point with electric field gradients, 2 runs (20 atoms, spin-polarised): 49 s (216 k-points) and 80 s (486 k-points) on 16 vCPUs (AMD EPYC)."]}}